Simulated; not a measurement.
{"formula": "Ca3Rh2Zn4", "space_group": "C2/m", "property": "relaxed structure and formation energy", "method": {"name": "r²SCAN", "program": "dft", "known_error": "On alloys and other crystals with few anions or none in our tests, it missed measured formation enthalpies by 0.05 eV per atom and volumes by 1.5% on average. Its competing phases and elements may have used any of our builds. Put on one zero, their energies agreed within 0.13 meV per atom in nine of ten, but about one magnetic run in fifty ended in another state."}, "notes": ["A learned potential took the relaxation's first steps, and DFT finished it. No distortion of lower symmetry was looked for, except any that an order of spins or orbitals brings, so the crystal may be unstable against one.", "The hull is built from a list of measured and predicted phases of these elements, in the same method. Most of those were relaxed by a learned potential and then loosely by DFT, which in a few left the potential's cell as it was.", "In our tests the cohesive energies of 22 transition metals missed by 0.4 eV per atom on average, and a compound carries its elements' errors in proportion.", "The states at the Fermi level are averaged over about 0.1 eV.", "A label such as Ca1 counts that element's sites, in the structure's order.", "The formation energy is relative to fcc Ca, fcc Rh and hcp Zn.", "Our list of phases has no other structure of this formula, so none was compared."], "structure": {"cell": {"a": 10.19, "b": 4.511, "c": 8.372, "beta": 107.97}, "sites": [["Ca", "2a", 0, 0, 0], ["Ca", "4i", 0.365, 0, 0.3116], ["Rh", "4i", 0.3251, 0, 0.6521], ["Zn", "4i", 0.0971, 0, 0.4107], ["Zn", "4i", 0.2833, 0, 0.9262]], "relaxed_in": "r²SCAN", "before_relaxation": {"source": "a calculated one from the Alexandria database", "space_group": "C2/m", "cell": {"a": 10.279, "b": 4.555, "c": 8.507, "beta": 109.83}, "sites": [["Ca", "2a", 0, 0, 0], ["Ca", "4i", 0.3612, 0, 0.3138], ["Rh", "4i", 0.3325, 0, 0.6615], ["Zn", "4i", 0.0964, 0, 0.4127], ["Zn", "4i", 0.2833, 0, 0.9305]]}}, "values": {"formation_energy_eV_per_atom": -0.392, "energy_above_hull_meV_per_atom": 70, "cohesive_energy_eV_per_atom": 2.95, "band_gap_eV": 0.0, "states_at_fermi_level_per_eV_per_atom": 0.35, "unenhanced_sommerfeld_coefficient_mJ_per_K2_per_mol_of_atoms": 0.82, "density_g_per_cm3": 5.33, "volume_Å3_per_atom": 20.34, "magnetic_order": "none", "dimensions_of_bonding": 3, "is_polar": false, "nearest_neighbours_Å": {"Rh–Zn": 2.46, "Ca–Rh": 3.0, "Ca–Zn": 3.07}, "neighbours": {"Ca1": "8 Zn (4 at 3.08, 2 at 3.13 and 2 at 3.27 Å)", "Ca2": "4 Rh (1 at 3.00, 2 at 3.05 and 1 at 3.08 Å), 8 Zn at 3.07 to 3.19 Å and 1 Ca at 3.49 Å", "Rh": "4 Zn (1 at 2.46, 2 at 2.50 and 1 at 2.57 Å) and 4 Ca (1 at 3.00, 2 at 3.05 and 1 at 3.08 Å)", "Zn1": "3 Rh (2 at 2.50 and 1 at 2.57 Å), 1 Zn at 2.82 Å and 6 Ca at 3.09 to 3.27 Å", "Zn2": "1 Rh at 2.46 Å, 2 Zn at 2.75 Å and 6 Ca (1 at 3.07, 4 at 3.08 and 1 at 3.13 Å)"}, "shortest_distances_of_other_pairs_Å": {"Rh–Rh": 3.39}, "lowest_mixture_of_other_formulas": [{"formula": "Ca2RhZn3", "space_group": "P6_3/mmc", "share_of_atoms": 0.667, "formation_energy_eV_per_atom": -0.438, "structure_is_by_analogy": true}, {"formula": "CaRhZn", "space_group": "Imma", "share_of_atoms": 0.333, "formation_energy_eV_per_atom": -0.511, "structure_is_from": "Alexandria"}], "energy_above_that_mixture_meV_per_atom": 70}, "notes_on_the_results": {"notes": ["No lower state came from starting with parallel or opposed spins."]}, "run_times": {"relaxation_and_ground_state": ["The learned potential PET-MAD, first guess at the structure, which DFT may not use (9 atoms): 13 s on 4 vCPUs (AMD EPYC).", "r²SCAN single point, 4 runs (9 atoms): from 12 s (192 k-points, light settings) to 15 s (64 k-points, spin-polarised) on 4 vCPUs (AMD EPYC), summing to 55 s.", "r²SCAN single point, 9 runs: from 10 s (9 atoms, 192 k-points, spin-polarised, light settings) to 17 s (18 atoms, 120 k-points, spin-polarised, light settings) on 16 vCPUs (AMD EPYC), summing to 1.9 min.", "r²SCAN relaxation (9 atoms, 240 k-points, 5 steps): 16 s on 16 vCPUs (AMD EPYC).", "r²SCAN single point with band energies (9 atoms, 240 k-points, bands at 368 k-points): 19 s on 16 vCPUs (AMD EPYC).", "Together these used 45 vCPU-minutes."]}}